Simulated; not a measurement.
{"material": "amorphous Hf₅₅Y₃₉Al₆ oxide", "family": "amorphous high-κ oxides", "design": {"base": "Hf", "second": "Al", "second_percent": 6, "third": "Y", "third_percent": 39, "fourth": null, "fourth_percent": 0, "nitrogen": 0}, "nominal_atomic_percent": {"Al": 2.16, "Hf": 19.82, "O": 63.96, "Y": 14.05}, "method": "One cell of this glass, which learned potentials quenched from the melt and DFT then relaxed. One cell's values scatter about the glass's. Springs kept the hot anions from pairing. So fast a quench leaves more disorder than a real glass has, and the composition may really crystallise or unmix. VASP then calculated the cells in r²SCAN+rVV10 at one k-point, without spin. A cell counts as relaxed if no force is over 0.15 eV/Å. A learned potential proposes how the ions follow a strain or a field, and directions in which it slides are pinned. That can leave one cell's modulus a fifth too high. The moduli are Voigt's averages, an upper bound. Neighbours are counted within 1.32 times the cation's usual distance to its three nearest anions, and their means are over the cations. The mean bond length averages each kind of bond's median. The formation energy is from the elements' crystals and molecules, whose runs had their own cutoff and k-meshes, with no correction. The electrons' responses are plain r²SCAN's. The spectrum is of independent electrons on a finer mesh, with the empty bands raised by HSE06's shift. Tauc's line is fitted where α is 30,000 to 200,000 per cm, and no gap is given where it ends well below the cells' lowest transitions. The index is at 633 nm, from ε∞ in a finite field, with that spectrum's dispersion.", "check_against_measurements": {"summary": "Against measurements on dense films and bulk glasses of oxides and oxynitrides, this method's mean error, and its root-mean-square error in a change, were: density 1% low and 5% (45 cases); Young's modulus 18% low and 21% (29 cases); index 1% high and 3% (34 cases); dielectric constant κ 3% low and 37% (76 cases); Tauc gap 13% low and 23% (31 cases, and 1 with no value). Over amorphous materials of all sorts, they were 1% high and 2% for 50 bond lengths, and 1% high and 13% for 53 coordination numbers. No formation energy or thermal conductivity was compared.", "properties": {"density": {"bar": "met", "least_change_taken_as_resolved": "12%"}, "Young's modulus": {"bar": "missed, with an error in a change of 21% (23% among films), against a bar of 11% and 64% for predicting no change", "least_change_taken_as_resolved": "26%"}, "refractive index": {"bar": "missed, with an error in a change of 4.1% among films, against a bar of 3.5% and 19% for predicting no change", "least_change_taken_as_resolved": "7%"}, "dielectric constant κ": {"bar": "missed, with an error in a change of 37% (45% among films), against a bar of 15% and 90% for predicting no change", "least_change_taken_as_resolved": "57%"}, "Tauc gap": {"bar": "missed, with an error in a change of 23%, against a bar of 9% and 39% for predicting no change", "least_change_taken_as_resolved": "26%"}, "mean bond length": {"bar": "missed, with an error in a change of 2.7% among films, against a bar of 2% and 22% for predicting no change", "least_change_taken_as_resolved": "4%"}, "mean coordination number": {"bar": "missed, with an error in a change of 13% (15% among films), against a bar of 10% and 69% for predicting no change", "least_change_taken_as_resolved": "17%"}}}, "atoms_in_the_cell": {"Al": 2, "Hf": 20, "O": 64, "Y": 14}, "density_g_per_cm3": 7.511, "youngs_modulus_gpa": 144.671, "mean_coordination": 6.333, "mean_bond_length_angstrom": 2.169, "formation_energy_ev_per_atom": -3.771, "static_dielectric_constant": 16.459, "refractive_index": 2.022, "tauc_gap_ev": 5.445, "bulk_modulus_gpa": 125.712, "shear_modulus_gpa": 55.294, "electronic_dielectric_constant": 3.974, "hse06_gap_between_levels_at_gamma_ev": 5.354, "failures": [], "structure_from_the_learned_potential": {"cubic_cell_side_angstrom": 10.942, "positions_angstrom": {"Al": [[0.758, 7.169, 8.041], [2.669, 1.202, 9.263]], "Hf": [[4.216, 0.048, 4.422], [4.369, 4.918, 2.912], [9.211, 9.445, 7.675], [0.969, 9.737, 5.267], [4.936, 2.745, 7.192], [4.539, 8.001, 5.421], [2.09, 2.226, 4.813], [2.325, 7.831, 2.743], [9.081, 3.784, 0.535], [7.564, 8.492, 5.001], [0.635, 3.949, 9.853], [10.043, 8.891, 2.595], [6.776, 5.113, 5.735], [10.226, 6.512, 5.004], [6.529, 9.932, 2.305], [7.556, 1.13, 5.837], [3.852, 10.603, 0.51], [2.944, 9.197, 8.096], [0.196, 1.158, 7.429], [5.462, 7.649, 0.24]], "O": [[10.769, 5.145, 0.527], [8.008, 5.474, 0.373], [8.234, 9.688, 3.505], [8.043, 2.367, 10.429], [4.465, 8.312, 9.134], [0.53, 2.492, 3.455], [1.23, 8.636, 6.929], [7.429, 5.45, 7.669], [3.523, 6.634, 4.251], [8.722, 5.115, 5.18], [7.798, 9.703, 9.078], [6.264, 1.184, 7.618], [10.292, 10.505, 6.321], [5.655, 9.288, 4.197], [6.453, 6.834, 4.567], [0.558, 7.948, 4.094], [6.083, 0.915, 4.418], [4.3, 5.915, 10.301], [9.901, 10.187, 0.958], [10.024, 10.906, 8.954], [0.746, 2.902, 6.22], [2.87, 3.984, 4.087], [9.005, 7.299, 3.477], [8.474, 3.825, 2.42], [1.001, 2.165, 9.035], [1.244, 5.631, 8.942], [10.132, 7.894, 8.76], [4.663, 10.86, 2.36], [3.521, 8.38, 1.137], [2.255, 4.161, 0.099], [2.907, 9.206, 4.273], [1.624, 10.773, 8.594], [6.692, 7.203, 9.703], [10.832, 2.602, 0.727], [3.457, 2.565, 8.458], [1.738, 8.086, 9.365], [0.255, 5.09, 4.049], [3.963, 1.813, 5.604], [1.66, 0.519, 5.997], [7.604, 10.088, 6.393], [5.341, 6.248, 1.807], [0.691, 8.061, 1.468], [1.829, 10.526, 0.632], [3.391, 1.549, 10.92], [9.576, 4.256, 9.308], [0.045, 10.364, 3.511], [3.422, 7.156, 6.95], [6.098, 4.416, 3.856], [6.886, 3.13, 6.199], [4.147, 9.836, 6.445], [8.504, 1.8, 4.257], [4.924, 3.402, 1.737], [9.123, 7.93, 6.17], [6.093, 7.945, 6.758], [2.575, 0.851, 3.449], [3.955, 10.748, 9.217], [5.738, 9.778, 0.243], [7.053, 8.111, 1.57], [9.219, 1.979, 6.976], [5.751, 3.755, 8.859], [4.72, 4.765, 6.484], [2.52, 5.937, 2.063], [0.521, 6.188, 6.553], [7.345, 0.653, 1.613]], "Y": [[2.489, 5.427, 5.834], [7.454, 5.99, 2.467], [2.284, 6.47, 10.804], [5.234, 6.287, 8.311], [0.67, 0.864, 1.977], [5.886, 9.883, 8.15], [7.853, 3.215, 8.368], [8.589, 6.336, 9.407], [6.789, 2.394, 2.861], [0.424, 9.598, 10.268], [1.018, 4.276, 2.158], [8.321, 0.229, 10.638], [4.334, 3.55, 10.551], [9.909, 3.268, 4.845]]}}, "structure_relaxed_by_dft": {"cubic_cell_side_angstrom": 10.922, "positions_angstrom": {"Al": [[0.769, 7.175, 8.022], [2.654, 1.192, 9.26]], "Hf": [[4.211, 0.034, 4.421], [4.363, 4.914, 2.907], [9.204, 9.43, 7.652], [0.971, 9.729, 5.24], [4.929, 2.738, 7.175], [4.517, 7.967, 5.408], [2.095, 2.216, 4.8], [2.307, 7.811, 2.743], [9.064, 3.778, 0.532], [7.535, 8.469, 5.004], [0.634, 3.952, 9.828], [10.004, 8.877, 2.579], [6.748, 5.096, 5.722], [10.195, 6.508, 4.995], [6.523, 9.924, 2.319], [7.559, 1.123, 5.821], [3.846, 10.568, 0.513], [2.949, 9.185, 8.078], [0.209, 1.159, 7.416], [5.46, 7.637, 0.24]], "O": [[10.761, 5.142, 0.526], [8.022, 5.488, 0.376], [8.217, 9.683, 3.52], [8.001, 2.37, 10.408], [4.473, 8.3, 9.118], [0.53, 2.482, 3.451], [1.225, 8.63, 6.909], [7.424, 5.429, 7.643], [3.502, 6.612, 4.233], [8.695, 5.112, 5.147], [7.796, 9.642, 9.063], [6.273, 1.191, 7.615], [10.275, 10.494, 6.289], [5.642, 9.259, 4.192], [6.416, 6.813, 4.563], [0.548, 7.94, 4.081], [6.088, 0.888, 4.403], [4.285, 5.909, 10.292], [9.856, 10.155, 0.946], [9.992, 10.907, 8.922], [0.789, 2.927, 6.217], [2.869, 3.965, 4.06], [8.973, 7.297, 3.486], [8.47, 3.827, 2.421], [1.0, 2.155, 9.029], [1.25, 5.628, 8.911], [10.136, 7.895, 8.756], [4.652, 10.839, 2.36], [3.517, 8.366, 1.136], [2.246, 4.152, 0.1], [2.906, 9.171, 4.27], [1.613, 10.749, 8.573], [6.679, 7.166, 9.684], [10.802, 2.601, 0.715], [3.447, 2.54, 8.438], [1.75, 8.076, 9.346], [0.296, 5.091, 4.069], [3.969, 1.805, 5.583], [1.666, 0.522, 5.996], [7.591, 10.064, 6.393], [5.344, 6.246, 1.802], [0.678, 8.039, 1.455], [1.818, 10.494, 0.628], [3.37, 1.541, 10.921], [9.558, 4.245, 9.293], [0.035, 10.344, 3.495], [3.396, 7.142, 6.938], [6.087, 4.405, 3.842], [6.863, 3.111, 6.171], [4.147, 9.818, 6.43], [8.495, 1.808, 4.242], [4.912, 3.404, 1.73], [9.101, 7.904, 6.174], [6.082, 7.924, 6.738], [2.553, 0.812, 3.451], [3.943, 10.724, 9.209], [5.746, 9.769, 0.245], [7.066, 8.106, 1.575], [9.216, 1.991, 6.943], [5.729, 3.767, 8.829], [4.704, 4.752, 6.458], [2.518, 5.926, 2.057], [0.498, 6.188, 6.554], [7.34, 0.662, 1.617]], "Y": [[2.437, 5.397, 5.819], [7.449, 5.974, 2.474], [2.262, 6.467, 10.794], [5.216, 6.262, 8.3], [0.666, 0.862, 1.965], [5.885, 9.862, 8.137], [7.835, 3.203, 8.349], [8.581, 6.334, 9.367], [6.774, 2.396, 2.862], [0.406, 9.569, 10.243], [1.023, 4.266, 2.16], [8.269, 0.223, 10.61], [4.323, 3.544, 10.53], [9.9, 3.27, 4.846]]}}, "run_times": ["melt and quench on the learned potential PET-MAD-S 1.6 (with VASP's single points, to correct its pressure), 6 runs (97 to 100 atoms): 6,175 to 10,870 s each on 4 vCPUs (AMD EPYC).", "r²SCAN+rVV10 relaxation in VASP, 6 runs (97 to 100 atoms): 474 to 1,760 s each on 16 vCPUs (AMD EPYC).", "r²SCAN response to a field in VASP, 4 runs (97 to 100 atoms): 872 to 2,201 s each on 16 vCPUs (AMD EPYC, Intel Xeon).", "r²SCAN+rVV10 force constants in VASP, 4 runs (97 to 100 atoms): 725 to 944 s each on 16 vCPUs (AMD EPYC, Intel Xeon).", "r²SCAN+rVV10 elastic constants in VASP, 6 runs (97 to 100 atoms): 699 to 2,012 s each on 16 vCPUs (AMD EPYC, Intel Xeon).", "HSE06 levels in VASP, 4 runs (97 to 100 atoms): 222 to 334 s each on 16 vCPUs (AMD EPYC, Intel Xeon).", "r²SCAN optical spectrum in VASP, 4 runs (97 to 100 atoms): 671 to 1,182 s each on 16 vCPUs (AMD EPYC, Intel Xeon)."]}